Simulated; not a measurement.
{"formula": "Mg(OH)F", "space_group": "Pnma", "property": "effective masses", "method": {"name": "r²SCAN without spin–orbit coupling or phonons, as the bare bands' conductivity masses, averaged over each edge's carriers at 300 K", "program": "The DFT code and BoltzTraP2 26.3.1", "known_error": "In our tests against HSE06 with spin–orbit coupling, r²SCAN's mean masses were 8% off for the electrons of 12 semiconductors and 13% off for the holes of nine, which were mostly too light."}, "notes": ["A carrier's mass is the harmonic mean over directions.", "The distance to the next band is the least at one k-point, among the states within 0.1 eV of the edge.", "Values are capped at 50 mₑ. A heavier mass is only rough, and the interpolation's noise can make it far too light.", "The remaining notes are on the crystal's structure and ground state.", "The gap in r²SCAN is typically 20 to 30% too narrow, by our tests."], "structure": {"cell": {"a": 10.104, "b": 3.083, "c": 4.614}, "sites": [["Mg", "4c", 0.1321, 0.25, 0.0072], ["O", "4c", 0.4528, 0.25, 0.2823], ["H", "4c", 0.4349, 0.25, 0.0777], ["F", "4c", 0.2923, 0.25, 0.7474]], "relaxed_in": "r²SCAN", "starting_structure": "a measured one from the Crystallography Open Database"}, "values": {"electron_mass_mₑ": 0.49, "electron_masses_by_direction_mₑ": {"along b": 0.49, "along a": 0.49, "along c": 0.5}, "electron_density_of_states_mass_mₑ": 0.49, "effective_density_of_conduction_states_at_300_K_per_cm3": 8.6e+18, "conduction_bottom_at": "Γ", "distance_to_the_next_conduction_band_eV": 1.52, "hole_mass_mₑ": 2.2, "hole_masses_by_direction_mₑ": {"along b": 0.86, "along c": 4.7, "along a": "over 50"}, "hole_density_of_states_mass_mₑ": 5.7, "effective_density_of_valence_states_at_300_K_per_cm3": 3.4e+20, "valence_top_at": "Γ", "distance_to_the_next_valence_band_eV": 0.0}, "ground_state": {"method": "r²SCAN", "program": "dft", "energy_above_hull_meV_per_atom": 0, "magnetic_order": "none"}, "notes_on_the_results": {"notes": ["Holes, whose edge lies at Γ: 0.86 mₑ along b, 4.68 along c and 610 along a, with a harmonic mean of 2.17. Their density-of-states mass, with all bands and valleys, is 5.66 mₑ. At the edge's own wavevector, the next band lies 0.01 eV lower. Among the states within 0.1 eV of the edge, that vertical distance falls to zero."]}, "run_times": {"this_property": ["r²SCAN single point with band energies, 6 runs (16 atoms, 64 k-points): from 5 s (bands at 4 k-points) to 33 s (bands at 320 k-points) on 4 vCPUs, summing to 76 s.", "r²SCAN single point with band energies (16 atoms, 64 k-points, bands at 247 k-points): 4 s on 16 vCPUs (AMD EPYC).", "BoltzTraP2, band interpolation and Boltzmann transport (16 atoms, 3 bands, 446 irreducible k-points): 29 s on 4 vCPUs (AMD EPYC).", "Together these used 8.1 vCPU-minutes."]}}